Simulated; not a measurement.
{"formula": "PbO", "space_group": "Pbcm", "property": "point defect", "of": {"defect": "Li on Pb's site"}, "method": {"name": "HSE06 supercell at one k-point, with the atoms held where r²SCAN+rVV10 left them after a search in PBEsol, and corrected for its size", "program": "VASP 6.6.1, with our DFT code for the band gap and the permittivities, and pydefect 0.10.1 for the correction", "known_error": "Only two deep acceptors' levels were checked, which were 0.06 and 0.13 eV deeper than measured; it binds localised holes less deeply than our study in r²SCAN, by up to 2 eV in the widest gaps."}, "notes": ["Charges from +3 to −1 were calculated, in a supercell of 64 atoms whose images lie 11.1 Å apart. There, at one mean-value k-point, away from Γ, VASP relaxed 15 defect structures with PBEsol, and then, with r²SCAN+rVV10, the best at each charge that the defect held. A relaxation stops, often at its first step in the second functional, once it is predicted to gain under 4 meV more in the first or 8 meV in the second, and that gain is counted. One that runs out of steps may have up to 50 meV left. The size correction (after Kumagai and Oba) uses a static permittivity of 9 to over 200 by axis.", "The remaining notes are on the crystal's structure and ground state.", "The gap in r²SCAN+rVV10 is typically 20 to 30% too narrow, by our tests.", "With spin–orbit coupling a gap in r²SCAN+rVV10 is usually too narrow, so it needn't be nearer the real one than the gap without."], "caution": "Some of these results are doubtful; see the notes after them.", "values": {"host_band_gap_eV": 2.96, "stable_charges": [1, 0, -1], "further_charges_may_be_stable": true, "transition_levels": [{"charges": "+1/0", "above_valence_band_eV": 0.2, "below_conduction_band_eV": 2.76}, {"charges": "0/-1", "above_valence_band_eV": 0.39, "below_conduction_band_eV": 2.56}]}, "structure": {"cell": {"a": 5.93, "b": 5.509, "c": 4.706}, "sites": [["Pb", "4d", 0.2298, 0.0109, 0.25], ["O", "4d", 0.1329, 0.407, 0.25]], "relaxed_in": "r²SCAN+rVV10", "starting_structure": "a measured one from the Crystallography Open Database"}, "ground_state": {"method": "r²SCAN+rVV10", "program": "our DFT code", "energy_above_hull_meV_per_atom": 0, "magnetic_order": "none"}, "notes_on_the_results": {"notes": ["VASP then ran HSE06 on four of the defect's structures and on the perfect cell, with the atoms held. Those are the states that were stable in r²SCAN or might become so, and the hybrid hasn't tested any other charge. The valence-band top is the perfect cell's highest level, moved by r²SCAN's step from its k-point to the true top, and the gap of 3.0 eV is HSE06's by our DFT code. These values leave out spin–orbit coupling, which narrows the ground state's gap by 0.12 eV.", "As the Fermi level rises through the gap, the defect's charge goes from +1 to 0, then −1. (+1/0) lies 0.20 eV above the valence-band top and 2.76 eV below the conduction-band bottom. (0/−1) lies 0.39 eV above the valence-band top and 2.56 eV below the conduction-band bottom.", "Counting from the valence-band top, the study from r²SCAN+rVV10's energies, in the same gap, has (0/−1) at 0.51 eV. That study's energy at a charge of 0 isn't plain r²SCAN's, whose self-interaction tends to spread a carrier. The trapped hole's energy is taken from its orbital, as calculated in the same structure without that carrier.", "At a charge of −1, it has 4 O at 1.91 to 2.29 Å, where Pb had 4 O at 2.23 to 2.46 Å, and lies 0.7 Å off the site. At a charge of 0, with one unpaired electron and 79% of the atoms' spin on three O and one Pb, it has 4 O at 1.94 to 2.24 Å, where Pb had 4 O at 2.23 to 2.46 Å, and lies 0.7 Å off the site. At a charge of +1, it has 4 O at 1.86 to 2.38 Å, where Pb had 4 O at 2.23 to 2.46 Å, and lies 0.3 Å off the site, and one O atom has moved 1.2 Å off its site.", "With self-interaction taken out, the study in r²SCAN traps a hole 0.51 eV from the valence-band top, at a charge of 0. Methods can differ by half an eV or more on such a carrier, even on one structure.", "Places off the site weren't searched at a charge of −1, and so small an ion may lie lower at one. This Li has no valence electron left to give once the defect's charge is −1, so at +1 the further holes are on the host's atoms, some of which may have formed a new bond. Only the nearest neighbours are listed, so longer bonds may be left out.", "No starting structure put a second hole into the first one's distortion, so a state with two may lie lower than any here, which would deepen its level or add one.", "The charge 0 is stable by only 0.10 eV, which is within this method's error, so it may not be stable at all. In the study in r²SCAN, the last hole at a charge of +1 is bound hardly more deeply, if at all, than one that traps itself in the perfect crystal, which gains perhaps 0.28 eV with its self-interaction avoided. So it may belong or pass to the host, and that charge may not be stable. In such a compound of Pb, HSE06's gap may be too wide as well as too narrow, and the levels' depths err with it."]}, "run_times": {"this_property": ["Our DFT code, r²SCAN single point, 2 runs (8 atoms): 4 s (240 k-points) and 5 s (72 k-points) on 4 vCPUs (AMD EPYC 9R45).", "Our DFT code, r²SCAN single point with band energies, 5 runs (8 atoms): from 4 s (72 k-points, bands at 15 k-points) to 12 s (72 k-points, bands at 49 k-points) on 4 vCPUs, summing to 36 s.", "Our DFT code, HSE06 single point with band energies (8 atoms, 64 k-points, bands at 5 k-points): 53 s on 16 vCPUs (AMD EPYC).", "Our DFT code, r²SCAN DFPT Γ-point phonons, permittivity and Born charges with their ground state (8 atoms, 96 k-points, further k-points of its own for the field's response): 20 s on 16 vCPUs (AMD EPYC).", "Our DFT code, r²SCAN DFPT Γ-point phonons with their ground state (8 atoms, 384 k-points): 33 s on 16 vCPUs (AMD EPYC).", "pydefect, finite-size charge corrections, 22 runs: 2 to 4 s each on 4 vCPUs (AMD EPYC), summing to 68 s.", "Its runs, timed or not, include those on the perfect crystal, and the semilocal search for the defect's structures."]}}